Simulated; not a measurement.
{"formula": "SrVAsO6", "space_group": "P-31c", "property": "Seebeck coefficient against doping and temperature", "of": {"carriers": "holes"}, "method": {"name": "Boltzmann equation at a constant relaxation time, on HSE06's bands with spin–orbit coupling, as our own script fitted them to its levels and r²SCAN's", "program": "The DFT code and BoltzTraP2 26.3.1", "known_error": "In our only tests with gaps over 1 eV in r²SCAN, on three oxides and TiCoSb, whose gaps reach 2.2 eV, it fell short of all 14 measured coefficients, typically by a third. Our checks add no k-points between the lines that a note describes, so a value can occasionally be off by several times what they show, above all where many bands cross near an edge, as in a supercell."}, "notes": ["Each mass is that of one parabolic band with as many holes and the same conductivity or Seebeck coefficient.", "The values without an axis are for grains of all orientations side by side.", "While one sign of carrier conducts, the coefficient depends on how the relaxation time changes with energy, and not on its length. The second set of values has scattering in proportion to the density of states, which in doped crystals missed measurements by more, nearly always falling short, and sometimes had the wrong sign.", "Doping only moves the Fermi level in the static crystal's bands, which is crude at 10²¹ per cm³. Phonon drag and polarons are left out, and whether the crystal can be so doped or so heated isn't calculated.", "The remaining notes are on the crystal's structure and ground state.", "The gap in r²SCAN is typically 20 to 30% too narrow, by our tests."], "caution": "Some of these results are doubtful; see the notes after them.", "values": {"net_doping_per_cm3": [1e+18, 1e+19, 1e+20, 1e+21], "seebeck_coefficient_microvolt_per_K": {"300 K": [786, 587, 390, 200], "600 K": [859, 661, 462, 266], "900 K": [896, 698, 499, 302]}, "seebeck_coefficient_with_scattering_by_density_of_states_microvolt_per_K": {"300 K": [732, 534, 336, 148], "600 K": [827, 628, 430, 237], "900 K": [879, 681, 483, 287]}, "seebeck_coefficient_by_axis_microvolt_per_K": {"a": {"300 K": [790, 592, 394, 205], "600 K": [869, 670, 472, 276], "900 K": [908, 709, 511, 313]}, "c": {"300 K": [778, 580, 382, 191], "600 K": [841, 642, 444, 246], "900 K": [870, 672, 473, null]}}, "conductivity_over_relaxation_time_1e18_per_ohm_m_s": {"300 K": [0.0055, 0.055, 0.54, 5.0], "600 K": [0.0037, 0.037, 0.37, 3.5], "900 K": [0.0029, 0.029, 0.29, 2.8]}, "conductivity_over_relaxation_time_by_axis_1e18_per_ohm_m_s": {"a": {"300 K": [0.0051, 0.051, 0.5, 4.7], "600 K": [0.0036, 0.036, 0.36, 3.5], "900 K": [0.003, 0.03, 0.3, 2.9]}, "c": {"300 K": [0.0062, 0.062, 0.62, 5.6], "600 K": [0.0038, 0.038, 0.38, 3.6], "900 K": [0.0027, 0.027, 0.27, null]}}, "fermi_level_below_the_valence_band_top_eV": {"300 K": [-0.18, -0.12, -0.06, 0.01], "600 K": [-0.42, -0.3, -0.18, -0.05], "900 K": [-0.67, -0.49, -0.31, -0.13]}, "conductivity_mass_in_electron_masses": {"300 K": [5.2, 5.2, 5.2, 5.7], "600 K": [7.6, 7.6, 7.7, 8.0], "900 K": [9.7, 9.7, 9.7, 10]}, "seebeck_mass_in_electron_masses": {"300 K": [9.6, 9.6, 9.6, 9.6], "600 K": [8.5, 8.5, 8.5, 8.3], "900 K": [7.5, 7.5, 7.5, 7.4]}, "highest_power_factor_over_relaxation_time_1e10_W_per_m_K2_s": {"300 K": 20, "600 K": 25, "900 K": 26}, "doping_at_that_power_factor_per_cm3": {"300 K": 1e+21, "600 K": 1e+21, "900 K": 1e+21}, "seebeck_coefficient_at_that_power_factor_microvolt_per_K": {"300 K": 200, "600 K": 266, "900 K": 302}, "gap_of_these_bands_eV": 3.15}, "structure": {"cell": {"a": 4.949, "c": 10.742}, "sites": [["Sr", "2b", 0, 0, 0], ["V", "2c", "1/3", "2/3", 0.25], ["As", "2d", "2/3", "1/3", 0.25], ["O", "12i", 0.0063, 0.3917, 0.653]], "relaxed_in": "r²SCAN", "starting_structure": "a calculated one from the Alexandria database"}, "ground_state": {"method": "r²SCAN", "program": "dft", "energy_above_hull_meV_per_atom": 58, "magnetic_order": "none"}, "notes_on_the_results": {"notes": ["The holes are so heavy that they may hop rather than move in bands, which the calculation assumes.", "The bands are r²SCAN's, corrected by a fit to HSE06's own levels at 38 k-points. Near the edges the fit misses a point that is left out of it by about 4 meV, on average.", "The bands have a gap of 3.15 eV, against a gap of 1.99 eV in r²SCAN with spin–orbit coupling.", "Within 0.3 eV of their top, the valence bands have maxima at M (3 valleys), at Γ (one valley, 0.02 eV lower), at Γ (one valley, 0.05 eV lower), at A (one valley, shared by 2 bands, 0.11 eV lower) and further off at other points. Valleys with a barrier of under 15 meV between them count as one. Where two bands cross, the interpolation can make the crossing look like a valley.", "The sums count the calculated bands' states within 1.2 eV of the band edges, with BoltzTraP2's limit on the Fermi function's argument (fd._FD_XMAX) set to 60. For the second set, our script finds the mean squared velocity at each energy in bins of 0.005 meV, on up to eight randomly shifted k-meshes.", "BoltzTraP2 interpolated the bands from 232 k-points that symmetry leaves distinct, and misses further points near the edges by about 2 meV. The crystal's lattice planes lie up to 10.7 Å apart, so each k-point near a band edge was put on a line of 16 across the zone, at right angles to those planes. As a check, the sums were repeated with lines of half as many, and with a Fourier series that is smoother from one line to the next, each time with other random shifts. That changes the given tables of Seebeck coefficients and conductivities by 5% or less, with a coefficient's size taken as at least 86 μV/K and at most 500. Any that it changes by over 5%, or doesn't give, is null, as is an axis's coefficient wherever its conductivity is. So is any mass or power factor that rests on one, or itself changes by over 10%, or whose best doping isn't settled.", "The highest power factor is sought among the dopings of 10¹⁷ to 10²¹ per cm³ that give the coefficient the carriers' own sign, and leave the Fermi level within 0.5 eV of the gap. At 300, 600 and 900 K it is still rising at one of those limits."]}, "run_times": {"this_property": ["r²SCAN+SOC single point with band energies, 4 runs (18 atoms, 48 k-points): from 8 s (bands at 8 k-points) to 23 s (bands at 54 k-points) on 16 vCPUs, summing to 63 s.", "Gaussian-process model of a hybrid's correction to the bands, 3 runs: 1 to 2 s each on 4 vCPUs (Intel Xeon), summing to 4 s.", "HSE06+SOC single point with band energies, 4 runs (18 atoms, 32 k-points, light settings): from 63 s (bands at 6 k-points) to 93 s (bands at 9 k-points) on 32 vCPUs (AMD EPYC), summing to 4.9 min.", "r²SCAN+SOC single point with band energies, 2 runs (18 atoms, 48 k-points, bands at 87 k-points): 43 to 44 s each on 16 vCPUs (Intel Xeon).", "BoltzTraP2, band interpolation and Boltzmann transport, 3 runs (18 atoms, 22 bands): from 27 s to 46 s (both of those: 232 irreducible k-points) on 4 vCPUs (AMD EPYC), summing to 1.9 min.", "BoltzTraP2, band interpolation and search for valleys (18 atoms, 22 bands, 64 irreducible k-points): 3 s on 4 vCPUs (AMD EPYC).", "Together these used 3.4 vCPU-hours."]}}